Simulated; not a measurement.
{"formula": "Sr3NpO6", "space_group": "R-3", "property": "magnetic ground state among collinear orders", "method": {"name": "r²SCAN+U (U = 1 eV on Np)", "program": "dft", "known_error": "Our tests don't give its error for the magnetic order of a compound of Np or Pu, and it can choose the wrong order, or give one to a crystal that really has none."}, "notes": ["The moments are spins alone, and a site's is that within a sphere whose radius is about 0.4 of its atom's shortest bond.", "A label such as Np1 counts that element's sites, in the structure's order.", "The values with spin–orbit coupling rest on a further run, with no atom moved and the spins started along c. All the others leave it out. A small change in an actinide's spin doesn't show that the coupling matters little.", "The moments on neptunium are the spins alone, without the orbital moment, which opposes the spin and is usually as large or larger. The real moments on neptunium, and their order, may be quite different, or they may vanish.", "With spin–orbit coupling a gap in r²SCAN+U is usually too narrow, so it needn't be nearer the real one than the gap without."], "caution": "Some of these results are doubtful; see the notes after them.", "structure": {"cell": {"a": 10.07, "c": 11.851}, "sites": [["Sr", "18f", 0.038, 0.2678, 0.2101], ["Np", "3a", 0, 0, 0], ["Np", "3b", 0, 0, 0.5], ["O", "18f", 0.0256, 0.1749, 0.8935], ["O", "18f", 0.0287, 0.1889, 0.4079]], "relaxed_in": "r²SCAN+U (U = 1 eV on Np)", "starting_structure": "a calculated one from the Alexandria database"}, "values": {"magnetic_order": "ferrimagnetic", "kind_of_order_is_decided_in_this_method": false, "net_moment_μB_per_formula_unit": 0.0, "site_moments_μB": {"Np1": 1.06, "Np2": -1.07, "O1": -0.05, "O2": 0.05}, "with_spin_orbit": {"sizes_of_spin_moments_μB": {"Np": 0.99}}, "without_it_on_the_same_k_points": {"sizes_of_spin_moments_μB": {"Np": 1.07}}, "list_of_orders": [{"order": "spins opposed in none of the Np1–Np2 pairs at 5.93 Å, 2/3 at 6.14 Å and 2/3 of the Np1–Np1 pairs at 7.03 Å", "energy_meV_per_magnetic_atom": -0.2}, {"order": "the ground state's order (spins opposed in all of the Np1–Np2 pairs at 5.93 Å, all at 6.14 Å and none of the Np1–Np1 pairs at 7.03 Å)", "energy_meV_per_magnetic_atom": -0.1}, {"order": "spins opposed in half of the Np1–Np2 pairs at 5.93 Å, half at 6.14 Å and all of the Np1–Np1 pairs at 7.03 Å", "energy_meV_per_magnetic_atom": -0.1}, {"order": "parallel spins", "energy_meV_per_magnetic_atom": 0}]}, "ground_state": {"method": "r²SCAN+U", "program": "dft", "energy_above_hull_meV_per_atom": 0}, "notes_on_the_results": {"notes": ["By their coarse meshes of k-points, the list's energies can be several meV off.", "The lowest orders that were compared lie within 1 meV per magnetic atom of each other, so in this method the crystal would order only below about 10 K, if at all, unless other pairs of spins couple more strongly.", "The magnetic order is undecided, since the lowest states are too close to rank with confidence. One of them has a net moment of 0.5 μB per formula unit, and the values are for another. Its opposed Np moments are equal, as in an antiferromagnet, and it counts as ferrimagnetic only because no symmetry relates their sites. Spins are opposed in all of the Np1–Np2 pairs at 5.93 Å and in all at 6.14 Å.", "No state is clearly lower than this one, of those found from eight collinear starts. The list's distances and energies, per Np, are from rougher runs with fewer k-points, on the structure relaxed from parallel spins. With the full k-points, and relaxed only where that promised a gain, this state lies 0.1 meV per Np below parallel spins. Relaxing this order promised next to no gain, so its structure is the one to which the parallel start relaxed. In the rougher runs, an opposed order at −0.1 meV per Np has a gap in r²SCAN+U that is 0.06 eV wider than parallel spins'. The list leaves out further states, from −0.1 up.", "The electrons with a U may settle in several states, and this is the lowest that a search found in this cell."]}}